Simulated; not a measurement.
{"formula": "BaGa4O7", "space_group": "Pmn2_1", "property": "point defect", "of": {"defect": "Mg on Ga's site", "site": ["Ga", "4b", 0.249, 0.1871, 0.4841]}, "method": {"name": "HSE06 supercell at one k-point, with the atoms held where r²SCAN left them after a search in PBEsol, and corrected for its size", "program": "VASP 6.6.1, with our DFT code for the band gap and the permittivities, and pydefect 0.10.1 for the correction"}, "notes": ["Each charge's spin was chosen at a k-point that splits degenerate levels, and in PBEsol unless another came close there, so a higher one may be the true one. Only the nearest neighbours are listed, so longer bonds may be left out.", "The remaining notes are on the crystal's structure and ground state.", "The gap in r²SCAN is typically 20 to 30% too narrow, by our tests."], "caution": "Some of these results are doubtful; see the notes after them.", "structure": {"cell": {"a": 13.109, "b": 5.237, "c": 4.985}, "sites": [["Ba", "2a", 0, 0.1772, 0], ["Ga", "4b", 0.1172, 0.6782, 0.4955], ["Ga", "4b", 0.249, 0.1871, 0.4841], ["O", "2a", 0, 0.8244, 0.3799], ["O", "4b", 0.1265, 0.7232, 0.8597], ["O", "4b", 0.1282, 0.3399, 0.4109], ["O", "4b", 0.2319, 0.8505, 0.3551]], "relaxed_in": "r²SCAN", "starting_structure": "a calculated one from the Alexandria database"}, "values": {"host_band_gap_eV": 4.58, "stable_charges": null, "transition_levels": [{"charges": "+3/+2", "above_valence_band_eV": 0.52, "below_conduction_band_eV": 4.06}, {"charges": "+2/0", "above_valence_band_eV": null, "below_conduction_band_eV": null}, {"charges": "0/-1", "above_valence_band_eV": 1.03, "below_conduction_band_eV": 3.56}]}, "ground_state": {"method": "r²SCAN", "program": "our DFT code", "energy_above_hull_meV_per_atom": 37, "magnetic_order": "none"}, "notes_on_the_results": {"notes": ["Charges from +3 to −1 were calculated, in a supercell of 96 atoms whose images lie 10.5 Å apart. There, at one mean-value k-point, away from Γ, VASP relaxed 18 defect structures with PBEsol, and then, with r²SCAN, the best at each charge that the defect held. A relaxation stops, often at its first step in the second functional, once it is predicted to gain under 4 meV more in the first or 8 meV in the second, and that gain is counted. One that runs out of steps may have up to 50 meV left. The size correction (after Kumagai and Oba) uses a static permittivity of 10.8 to 15.2 by axis. Of two sites it is on the one that is lowest at a charge of −1, by 0.29 eV in PBEsol. Its other charges were started only there, and on another site its levels may differ.", "VASP then ran HSE06 on five of the defect's structures and on the perfect cell, with the atoms held. Those are the states that were stable in r²SCAN or might become so, and the hybrid hasn't tested any other charge. The valence-band top is the perfect cell's highest level, moved by r²SCAN's step from its k-point to the true top, and the gap of 4.6 eV is HSE06's by our DFT code.", "The study in r²SCAN has these doubts. The closed shell at a charge of +1 came out unstable beside a stable open one, from whose structure it wasn't started. So a lower form or spin of it may have been missed, and its energy and levels aren't settled. The hybrid ran only on its structures, so a level beside a charge of +1 isn't settled here either.", "As the Fermi level rises through the gap, the defect's charge seems to go from +3 to +2, then 0, then −1. (+3/+2) lies 0.52 eV above the valence-band top and 4.06 eV below the conduction-band bottom. (+2/0) isn't settled, and came out 0.74 eV above the valence-band top and 3.84 eV below the conduction-band bottom. It takes more than one electron at once (negative U), and there the charge +1 lies 0.17 eV higher. (0/−1) lies 1.03 eV above the valence-band top and 3.56 eV below the conduction-band bottom.", "Counting from the valence-band top, the study from r²SCAN's energies, in the same gap, has (+3/0) at 0.63 eV; (0/−1) at 1.13 eV. Not all of that study's levels are settled.", "At a charge of −1, it has 4 O at 1.91 to 1.97 Å, where Ga had 4 O at 1.81 to 1.89 Å. At a charge of 0, with one unpaired electron and 81% of the atoms' spin on one O, it has 4 O at 1.90 to 1.99 Å, where Ga had 4 O at 1.81 to 1.89 Å. At a charge of +2, with one unpaired electron and 61% of the atoms' spin on one O, it has 5 O at 1.87 to 2.21 Å, where Ga had 4 O at 1.81 to 1.89 Å (of which 1 O is now 2.85 Å away), and lies 1.3 Å off the site, and 2 O atoms have moved 1.0 to 1.3 Å off their sites, and two O have formed a bond of 1.39 Å. At a charge of +3, with two unpaired electrons and 63% of the atoms' spin on two O, it has 5 O at 1.94 to 2.12 Å, where Ga had 4 O at 1.81 to 1.89 Å (of which 1 O is now 2.94 Å away), and lies 1.4 Å off the site, and one O atom has moved 1.3 Å off its site, and two O have formed a bond of 1.40 Å.", "At a charge of +3, HSE06 leaves a force of 1.2 eV/Å, net of any in the perfect cell, on an atom, so that state might gain up to some tenths of an eV by relaxing.", "In the study in r²SCAN, the last hole at a charge of +3 is bound hardly more deeply, if at all, than one that traps itself in the perfect crystal, which gains 0.92 eV with its self-interaction avoided. So it may belong or pass to the host, and that charge may not be stable. HSE06 often makes so wide a gap too narrow, by a few tenths of an eV or, in the widest, by over 2 eV, so levels may lie further from one edge or both than is given, and one just inside the true gap may be missed.", "The remaining notes are on the crystal's structure and ground state.", "The crystal lies 37 meV per atom above another structure of this formula, one built by analogy with a form of BaFe₄O₇, in space group P6_3/m."], "on_the_method": {"known_error": "Only two deep acceptors' levels were checked, which were 0.06 and 0.13 eV deeper than measured."}}, "run_times": {"this_property": ["Our DFT code, r²SCAN single point (24 atoms, 32 k-points): 17 s on 4 vCPUs (AMD EPYC).", "Our DFT code, HSE06 single point (24 atoms, 18 k-points): 84 s on 16 vCPUs (AMD EPYC).", "Our DFT code, r²SCAN single point with band energies (24 atoms, 64 k-points, bands at 4 k-points): 24 s on 4 vCPUs (AMD EPYC).", "Our DFT code, r²SCAN DFPT Γ-point phonons, permittivity and Born charges with their ground state (24 atoms, 32 k-points, further k-points of its own for the field's response): 2.0 min on 16 vCPUs (AMD EPYC).", "pydefect, finite-size charge corrections, 23 runs: 2 to 3 s each on 4 vCPUs (AMD EPYC), summing to 59 s.", "Its runs, timed or not, include those on the perfect crystal, and the semilocal search for the defect's structures."]}}